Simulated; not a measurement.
{"formula": "NiTaO4", "space_group": "I4_1md", "property": "a calculation that gave no result", "of": {"calculation": "magnetocrystalline anisotropy", "settings": {"functional": "r2SCAN", "self-consistent": true}}, "method": {"name": "magnetocrystalline anisotropy, for the crystal as relaxed in r²SCAN+U (U = 2.4 eV on Ni)", "program": "dft"}, "notes": ["The remaining notes are on the crystal's structure and ground state.", "In our tests on oxides, the gap in r²SCAN with a U missed measured ones by 0.5 eV on average, and was about as often too wide as too narrow.", "r²SCAN+U can choose the wrong magnetic order, or give one to a crystal that really has none."], "structure": {"cell": {"a": 6.614, "c": 5.885}, "sites": [["Ni", "4a", 0, 0, 0], ["Ta", "4a", 0, 0, 0.4958], ["O", "8b", 0, 0.1905, 0.2457], ["O", "8b", 0, 0.1975, 0.7545]], "relaxed_in": "r²SCAN+U (U = 2.4 eV on Ni)", "starting_structure": "a calculated one from the Alexandria database"}, "ground_state": {"method": "r²SCAN+U", "program": "dft", "energy_above_hull_meV_per_atom": 90, "magnetic_order": "ferromagnetic"}, "notes_on_the_results": {"notes": ["The anisotropy is not settled, since letting the spins cant changes it by more than their canting explains, as where the runs fill the orbitals in different ways. The finest k-mesh has 125 points, with a smearing of 0.05 eV."]}, "run_times": {"this_calculation": ["r²SCAN single point with force-theorem magnetic anisotropy, stopped by an error (12 atoms, 5×5×5 k-mesh, spin-polarised): 20 s on 16 vCPUs (AMD EPYC).", "r²SCAN single point (12 atoms, 5×5×5 k-mesh, spin-polarised): 28 s on 4 vCPUs (AMD EPYC).", "pymatgen, Ewald sums of magnetic dipoles: 2 s on 4 vCPUs (AMD EPYC).", "r²SCAN+SOC single point, 4 runs (12 atoms, 5×5×5 k-mesh): 69 s to 6.5 min each on 4 vCPUs (AMD EPYC), summing to 15 min.", "Together these used 66 vCPU-minutes."]}}